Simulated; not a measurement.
{"formula": "La2Pt4Ge3As", "space_group": "P-4m2", "property": "relaxed structure and formation energy", "method": {"name": "r²SCAN", "program": "our DFT code", "known_error": "On alloys and other crystals with few anions or none in our tests, it missed measured formation enthalpies by 0.05 eV per atom and volumes by 1.5% on average. Its competing phases and elements may have used any of our builds. Put on one zero, their energies agreed within 0.13 meV per atom in nine of ten, but about one magnetic run in fifty ended in another state."}, "notes": ["A learned potential took the relaxation's first steps, and DFT finished it. No distortion of lower symmetry was looked for, except any that an order of spins or orbitals brings, so the crystal may be unstable against one.", "The values with spin–orbit coupling rest on a further run, with no atom moved. All the others leave it out. In our tests on six compounds, our DFT code and VASP differed by 0.01 eV per atom on average in the coupling's effect on the formation energy.", "The hull is built from a list of measured and predicted phases of these elements, in the same method. Most of those were relaxed by a learned potential and then loosely by DFT, which in a few left the potential's cell as it was.", "In our tests the cohesive energies of 22 transition metals missed by 0.4 eV per atom on average, and a compound carries its elements' errors in proportion.", "The states at the Fermi level are averaged over about 0.1 eV.", "A label such as Pt1 counts that element's sites, in the structure's order.", "Our list of phases has no other structure of this formula, so none was compared."], "structure": {"cell": {"a": 4.451, "c": 9.89}, "sites": [["La", "2g", 0, 0.5, 0.2527], ["Pt", "1a", 0, 0, 0], ["Pt", "1b", 0.5, 0.5, 0], ["Pt", "2g", 0, 0.5, 0.6207], ["Ge", "1c", 0.5, 0.5, 0.5], ["Ge", "2g", 0, 0.5, 0.8728], ["As", "1d", 0, 0, 0.5]], "relaxed_in": "r²SCAN", "before_relaxation": {"source": "a calculated one from the Alexandria database", "space_group": "P-4m2", "cell": {"a": 4.479, "c": 9.944}, "sites": [["La", "2g", 0, 0.5, 0.2517], ["Pt", "1a", 0, 0, 0], ["Pt", "1b", 0.5, 0.5, 0], ["Pt", "2g", 0, 0.5, 0.6224], ["Ge", "1c", 0.5, 0.5, 0.5], ["Ge", "2g", 0, 0.5, 0.8728], ["As", "1d", 0, 0, 0.5]]}}, "values": {"formation_energy_eV_per_atom": -1.023, "energy_above_hull_meV_per_atom": 36, "cohesive_energy_eV_per_atom": 5.53, "band_gap_eV": 0.0, "states_at_fermi_level_per_eV_per_atom": 0.61, "unenhanced_sommerfeld_coefficient_mJ_per_K2_per_mol_of_atoms": 1.43, "density_g_per_cm3": 11.45, "volume_Å3_per_atom": 19.59, "magnetic_order": "none", "formation_energy_with_spin_orbit_eV_per_atom": -1.006, "band_gap_with_spin_orbit_eV": 0.0, "states_at_fermi_level_with_spin_orbit_per_eV_per_atom": 0.59, "dimensions_of_bonding": 3, "is_polar": false, "nearest_neighbours_Å": {"Pt–Ge": 2.49, "Pt–As": 2.53, "La–Ge": 3.31}, "neighbours": {"La": "6 Ge (2 at 3.31 and 4 at 3.38 Å), 2 As at 3.31 Å and 8 Pt (4 at 3.35 and 4 at 3.39 Å) [1 more Ge at 3.76 Å]", "Pt1 and Pt2": "4 Ge at 2.56 Å, 4 Pt at 3.15 Å and 4 La at 3.35 Å", "Pt3": "3 Ge (1 at 2.49 and 2 at 2.53 Å), 2 As at 2.53 Å and 4 La at 3.39 Å", "Ge1": "4 Pt at 2.53 Å and 4 La at 3.31 Å", "Ge2": "5 Pt (1 at 2.49 and 4 at 2.56 Å) and 4 La at 3.38 Å [1 more La at 3.76 Å]", "As": "4 Pt at 2.53 Å and 4 La at 3.31 Å"}, "lowest_mixture_of_other_formulas": [{"formula": "LaPt2Ge2", "space_group": "P2_1/c", "share_of_atoms": 0.74, "formation_energy_eV_per_atom": -1.045, "structure_is_from": "the Materials Project"}, {"formula": "LaPtAs", "space_group": "P6_3/mmc", "share_of_atoms": 0.132, "formation_energy_eV_per_atom": -1.473, "structure_is_by_analogy": true}, {"formula": "PtAs2", "space_group": "Pa-3", "share_of_atoms": 0.084, "formation_energy_eV_per_atom": -0.592, "structure_is_from": "the Materials Project"}, {"formula": "La2Pt8Ge", "space_group": "Amm2", "share_of_atoms": 0.044, "formation_energy_eV_per_atom": -0.949, "structure_is_from": "OQMD"}], "energy_above_that_mixture_meV_per_atom": 36}, "notes_on_the_results": {"notes": ["The formation energy is relative to double hcp La, fcc Pt, diamond Ge and black As (not its usual form).", "No lower state came from starting with parallel or opposed spins."]}, "run_times": {"relaxation_and_ground_state": ["The learned potential PET-MAD, first guess at the structure, which DFT may not use (10 atoms): 13 s on 4 vCPUs (AMD EPYC).", "Our DFT code, r²SCAN single point, 9 runs (10 atoms): from 10 s (75 k-points, spin-polarised) to 31 s (192 k-points, spin-polarised, light settings) on 4 vCPUs (AMD EPYC), summing to 2.8 min.", "Our DFT code, r²SCAN single point, 3 runs (20 atoms, spin-polarised, light settings): from 17 s (98 k-points) to 42 s (128 k-points) on 16 vCPUs (AMD EPYC), summing to 82 s.", "Our DFT code, r²SCAN relaxation (10 atoms, 196 k-points, 5 steps): 18 s on 4 vCPUs (AMD EPYC).", "Our DFT code, r²SCAN single point with band energies (10 atoms, 256 k-points, bands at 115 k-points): 15 s on 16 vCPUs (AMD EPYC).", "Our DFT code, r²SCAN single point with density of states (10 atoms, 147 k-points, 1,176-point k-mesh for the density of states): 10 s on 16 vCPUs (Intel Xeon).", "Our DFT code, r²SCAN+SOC single point with density of states (10 atoms, 147 k-points, 1,176-point k-mesh for the density of states): 41 s on 16 vCPUs (AMD EPYC).", "Together these used 53 vCPU-minutes."]}}